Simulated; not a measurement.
{"material": "amorphous SiO₂/largely crystalline HfO₂ with an oxide layer of 50% V and 50% Zr", "family": "dipole layers between amorphous silica and largely crystalline hafnia", "design": {"dopant": "V", "codopant": "Zr", "share": 50}, "added_cations_1e14_per_cm2": {"V": 3.63, "Zr": 3.63}, "method": "Learned potentials made this structure. NEP89 quenched the two films, and PET-MAD relaxed them, and then, with every mass set to 25 u, melted the middle of the stack at 5000 K, held it at 3200 K for 4.5 ps, cooled it to 1400 K in 9 ps and then to 100 K, and relaxed it. r²SCAN at 500 eV (PAW, Γ point, dipole correction) then relaxed it for up to 12 steps, towards 0.12 eV/Å. Atoms tagged 0 stayed where the potentials put them, and those tagged 2 moved as one body. The undoped stacks' and crystalline oxides' values were calculated beforehand in the DFT code, with the same PAW files. A threshold shift is the vacuum step of a blank, which is the same stack with a layer of HfO₂, less this stack's.", "check_against_measurements": "This method missed its check: for six elements, differences between mean shifts were 0.32 V off, where 0.25 was allowed and predicting no change gives 0.44. That supports a large change's direction, and not its size. The other quantities are unchecked. No measured shift was compared for V. No measured shift was compared for Zr.", "limits": "There is no silicon channel, gate metal or fixed charge, and the layer was put at the interface by hand. The potentials have no explicit long-range electrostatics. PET-MAD's energies favour large dipoles more than r²SCAN's do, so it probably exaggerates differences between layers. The slab's free faces can set its gap. The melt's height is fixed by an assumed volume for each oxide, which the added thickness mostly repeats.", "note": "This is one small glass. Its step scatters from glass to glass by 0.6 to 1.2 V, depending on the layer, so only the mean of many is a prediction. A state's shares are as the DFT code divides it among the atoms, and another division would give other shares.", "zero_of_the_shifts": "The blank only adds HfO₂ to HfO₂, which should shift nothing, yet its vacuum step lies 0.26 ± 0.05 V from that of the stack with no layer, for an unknown cause. So the zero of these shifts is unsure by about that much, and those from the blank were mostly more negative than the measured ones. This layer's mean shift is negative from the blank and positive from the stack with no layer, so the calculation doesn't show which way it moves a threshold.", "threshold_shift_of_all_cells_V": {"mean": -0.211, "standard_error": 0.069, "cells": 127, "mean_from_the_stack_with_no_layer": 0.052}, "r2SCAN": {"vacuum_step_hafnia_less_silica_eV": -1.43, "slab_gap_eV": 1.938, "highest_filled_state_shares": {"O": 0.93, "Si": 0.0, "Hf": 0.01, "V": 0.01, "Zr": 0.04}, "lowest_empty_state_shares": {"O": 0.25, "Si": 0.0, "Hf": 0.03, "V": 0.72, "Zr": 0.0}, "threshold_shift_V": 0.034, "largest_force_left_eV_per_angstrom": 0.082, "dopants": {"V": {"effective_coordination_number": 3.94, "oxygen_bond_angstrom": 1.724, "share_of_its_oxygens_on_Si": 0.06, "share_of_its_oxygens_on_Hf": 0.41}, "Zr": {"effective_coordination_number": 4.55, "oxygen_bond_angstrom": 2.033, "share_of_its_oxygens_on_Si": 0.17, "share_of_its_oxygens_on_Hf": 0.39}}, "Si_O_Si_bridges": 46, "oxygens_on_one_Si": 4, "O_O_bonds": 0}, "structure_from_the_learned_potentials": {"cell_angstrom": [10.5, 10.5, 30.0], "elements": "O O Si O Si O O O O O Si Si O O O O O O O Si O O Si O O O O O Si O O O O Si O Si O Si O O Si O O O Si O O O Si O Si Si Si Si Si O O O O O O O O O Si Si Si Si O Si O Si O O O Hf O O O O O O O Hf Hf O O O O O Hf Hf O O O O O O Hf Hf O O Hf O Hf O O Hf Hf O Hf Hf O O Hf O Hf O O Hf O O O O O O Hf O Hf O O Hf O O O Hf O Hf Hf O O Hf Hf O O O O O V V O Zr V O O O O V Zr O O O O O O Zr O O Zr O", "tags": "11101100100001111100010011001010101110101001101101000000001100000111111121221212111222211121221111211111122112211222122221212222112211121122211211111111111111111111111111", "positions_angstrom": [[2.641, 3.547, 11.814], [10.288, 4.631, 9.778], [1.939, 0.514, 9.681], [2.556, 7.418, 8.914], [1.481, 2.415, 11.782], [6.311, 2.191, 13.724], [2.048, 0.667, 8.087], [3.734, 3.728, 6.154], [1.177, 9.626, 10.014], [0.396, 8.59, 7.87], [4.088, 7.032, 8.564], [5.14, 9.681, 7.035], [4.251, 5.845, 7.477], [1.888, 1.143, 12.682], [2.522, 9.132, 12.7], [8.128, 3.925, 12.652], [0.151, 7.302, 10.034], [1.01, 5.774, 11.837], [7.866, 5.01, 7.765], [4.957, 4.532, 6.838], [5.914, 10.472, 8.237], [8.147, 0.094, 9.508], [1.022, 4.642, 8.728], [4.654, 8.32, 7.774], [6.376, 1.619, 10.961], [6.674, 8.811, 10.465], [7.579, 8.41, 8.066], [7.849, 2.363, 8.504], [9.202, 2.683, 12.548], [9.134, 9.117, 5.993], [0.207, 3.227, 12.317], [1.551, 3.405, 7.816], [7.221, 4.228, 10.146], [1.189, 8.236, 9.218], [6.778, 10.259, 12.719], [10.264, 5.944, 10.781], [5.148, 8.027, 12.238], [7.139, 3.821, 8.584], [3.567, 5.966, 11.886], [9.204, 5.132, 5.622], [2.39, 5.058, 11.317], [6.347, 9.361, 5.96], [3.873, 10.435, 6.362], [2.306, 4.991, 9.685], [6.593, 8.792, 12.097], [7.524, 7.031, 5.878], [6.2, 5.662, 11.999], [1.226, 1.851, 10.265], [2.306, 0.413, 6.504], [3.278, 0.276, 10.576], [7.704, 5.474, 6.216], [7.001, 9.549, 9.06], [0.225, 5.644, 6.009], [2.143, 3.384, 6.274], [7.676, 8.526, 6.44], [5.615, 3.677, 8.055], [6.231, 4.824, 5.81], [2.024, 1.841, 5.77], [4.961, 6.689, 9.867], [8.895, 1.92, 11.152], [0.423, 7.21, 5.553], [0.58, 5.734, 7.603], [1.295, 9.807, 5.838], [1.266, 4.502, 5.445], [0.193, 8.676, 6.278], [4.98, 6.601, 11.492], [7.569, 4.968, 11.533], [7.777, 1.57, 10.035], [8.774, 6.041, 11.349], [5.972, 1.163, 12.53], [4.439, 0.681, 12.763], [3.056, 0.075, 12.21], [9.146, 6.874, 22.72], [0.39, 3.011, 20.603], [7.396, 9.627, 24.494], [5.649, 8.338, 24.114], [3.761, 2.972, 21.052], [2.151, 4.354, 22.531], [2.124, 5.865, 19.087], [3.9, 1.944, 24.553], [5.731, 5.442, 19.006], [5.839, 7.953, 18.471], [3.833, 6.276, 17.09], [9.153, 3.096, 24.119], [0.398, 0.51, 23.02], [5.654, 4.346, 22.534], [0.402, 1.944, 24.548], [7.397, 2.987, 20.116], [0.577, 3.966, 16.052], [9.058, 5.562, 18.969], [9.147, 8.339, 24.113], [9.105, 9.484, 20.39], [3.894, 9.629, 24.488], [7.398, 7.187, 24.541], [3.934, 5.45, 20.818], [5.426, 7.725, 15.558], [0.448, 0.276, 20.837], [7.598, 9.229, 15.655], [7.398, 5.755, 23.014], [7.546, 1.751, 18.332], [0.408, 8.258, 20.591], [9.424, 2.885, 18.512], [5.807, 9.541, 20.309], [7.374, 5.423, 20.918], [2.1, 9.376, 20.385], [3.895, 7.189, 24.54], [3.898, 4.384, 24.486], [2.035, 4.342, 20.446], [2.172, 9.996, 17.108], [0.394, 9.63, 24.485], [3.897, 5.758, 23.014], [7.428, 6.754, 19.315], [7.378, 0.205, 20.941], [7.402, 1.942, 24.555], [3.899, 0.51, 23.026], [0.4, 4.385, 24.482], [4.035, 6.635, 19.063], [5.652, 9.597, 22.536], [2.149, 6.877, 22.716], [5.653, 3.093, 24.121], [2.151, 1.625, 22.732], [8.549, 6.661, 15.318], [5.648, 6.871, 22.724], [1.733, 8.538, 18.446], [2.146, 9.6, 22.53], [9.151, 4.35, 22.531], [2.151, 3.096, 24.116], [5.651, 1.622, 22.739], [0.391, 1.565, 19.109], [5.098, 2.308, 19.109], [9.149, 1.625, 22.735], [7.4, 0.508, 23.027], [0.329, 5.536, 20.821], [7.272, 8.185, 20.701], [9.206, 0.402, 18.985], [2.147, 8.341, 24.11], [3.912, 8.324, 20.226], [5.692, 4.036, 20.456], [0.397, 5.76, 23.009], [7.403, 4.383, 24.489], [9.142, 9.6, 22.534], [9.156, 4.081, 20.314], [0.264, 6.88, 19.027], [0.399, 7.189, 24.536], [8.686, 4.075, 15.564], [9.326, 1.876, 13.931], [1.755, 8.99, 15.523], [2.342, 2.88, 19.006], [4.459, 6.337, 15.513], [8.439, 8.137, 14.561], [10.013, 8.57, 14.114], [6.792, 3.426, 15.296], [10.188, 5.42, 15.743], [8.287, 1.426, 16.493], [0.471, 6.067, 14.427], [3.145, 6.653, 14.49], [6.402, 10.484, 18.516], [3.644, 1.854, 19.761], [1.55, 7.899, 13.984], [6.428, 2.949, 17.122], [4.047, 0.342, 20.831], [0.791, 1.07, 17.02], [9.002, 8.065, 18.873], [5.451, 4.944, 15.134], [4.127, 10.081, 16.815], [5.929, 9.256, 16.849], [2.346, 0.463, 19.074], [7.628, 7.919, 12.983], [9.89, 2.278, 15.826], [0.149, 6.438, 17.023]]}, "structure_after_r2SCAN": {"cell_angstrom": [10.5, 10.5, 30.0], "elements": "O O Si O Si O O O O O Si Si O O O O O O O Si O O Si O O O O O Si O O O O Si O Si O Si O O Si O O O Si O O O Si O Si Si Si Si Si O O O O O O O O O Si Si Si Si O Si O Si O O O Hf O O O O O O O Hf Hf O O O O O Hf Hf O O O O O O Hf Hf O O Hf O Hf O O Hf Hf O Hf Hf O O Hf O Hf O O Hf O O O O O O Hf O Hf O O Hf O O O Hf O Hf Hf O O Hf Hf O O O O O V V O Zr V O O O O V Zr O O O O O O Zr O O Zr O", "tags": "11101100100001111100010011001010101110101001101101000000001100000111111121221212111222211121221111211111122112211222122221212222112211121122211211111111111111111111111111", "positions_angstrom": [[2.676, 3.542, 11.81], [10.294, 4.62, 9.779], [1.947, 0.513, 9.674], [2.556, 7.418, 8.914], [1.527, 2.401, 11.794], [6.329, 2.144, 13.662], [2.048, 0.667, 8.087], [3.734, 3.728, 6.154], [1.188, 9.626, 10.017], [0.396, 8.59, 7.87], [4.088, 7.032, 8.564], [5.14, 9.681, 7.035], [4.251, 5.845, 7.477], [1.968, 1.131, 12.683], [2.562, 9.087, 12.582], [8.141, 3.883, 12.64], [0.145, 7.305, 10.032], [1.041, 5.774, 11.802], [7.866, 5.01, 7.765], [4.957, 4.532, 6.838], [5.914, 10.472, 8.237], [8.167, 0.073, 9.5], [1.022, 4.642, 8.728], [4.654, 8.32, 7.774], [6.407, 1.582, 10.927], [6.649, 8.802, 10.44], [7.579, 8.41, 8.066], [7.849, 2.363, 8.504], [9.232, 2.65, 12.487], [9.134, 9.117, 5.993], [0.245, 3.205, 12.338], [1.551, 3.405, 7.816], [7.232, 4.218, 10.143], [1.189, 8.236, 9.218], [6.848, 10.226, 12.681], [10.276, 5.94, 10.768], [5.184, 7.999, 12.243], [7.139, 3.821, 8.584], [3.586, 5.966, 11.836], [9.204, 5.132, 5.622], [2.416, 5.043, 11.291], [6.347, 9.361, 5.96], [3.873, 10.435, 6.362], [2.318, 4.979, 9.666], [6.622, 8.765, 12.065], [7.524, 7.031, 5.878], [6.209, 5.629, 11.984], [1.244, 1.843, 10.284], [2.306, 0.413, 6.504], [3.307, 0.289, 10.537], [7.704, 5.474, 6.216], [7.001, 9.549, 9.06], [0.225, 5.644, 6.009], [2.143, 3.384, 6.274], [7.676, 8.526, 6.44], [5.615, 3.677, 8.055], [6.231, 4.824, 5.81], [2.024, 1.841, 5.77], [4.988, 6.692, 9.85], [8.94, 1.951, 11.065], [0.423, 7.21, 5.553], [0.58, 5.734, 7.603], [1.295, 9.807, 5.838], [1.266, 4.502, 5.445], [0.193, 8.676, 6.278], [5.008, 6.588, 11.47], [7.585, 4.945, 11.528], [7.798, 1.556, 9.997], [8.797, 6.006, 11.357], [6.012, 1.108, 12.48], [4.498, 0.588, 12.73], [3.101, 0.043, 12.162], [9.2, 6.816, 22.491], [0.456, 2.96, 20.389], [7.45, 9.569, 24.264], [5.703, 8.28, 23.885], [3.828, 2.923, 20.841], [2.205, 4.296, 22.301], [2.186, 5.82, 18.894], [3.954, 1.886, 24.323], [5.785, 5.408, 18.799], [5.884, 7.936, 18.283], [3.915, 6.213, 16.911], [9.207, 3.038, 23.889], [0.452, 0.452, 22.79], [5.708, 4.288, 22.304], [0.456, 1.886, 24.318], [7.458, 2.943, 19.915], [0.717, 3.831, 15.848], [9.102, 5.511, 18.749], [9.201, 8.281, 23.883], [9.16, 9.423, 20.169], [3.948, 9.571, 24.259], [7.452, 7.129, 24.311], [3.996, 5.398, 20.601], [5.518, 7.681, 15.387], [0.509, 0.22, 20.615], [7.723, 9.169, 15.514], [7.452, 5.697, 22.785], [7.61, 1.699, 18.153], [0.464, 8.199, 20.393], [9.496, 2.832, 18.303], [5.862, 9.489, 20.087], [7.43, 5.372, 20.692], [2.148, 9.319, 20.172], [3.949, 7.131, 24.311], [3.952, 4.326, 24.257], [2.095, 4.277, 20.22], [2.24, 9.942, 16.905], [0.448, 9.572, 24.255], [3.951, 5.7, 22.785], [7.48, 6.711, 19.101], [7.429, 0.16, 20.71], [7.456, 1.884, 24.326], [3.953, 0.452, 22.797], [0.454, 4.327, 24.252], [4.089, 6.599, 18.874], [5.706, 9.539, 22.306], [2.203, 6.819, 22.487], [5.707, 3.035, 23.891], [2.205, 1.567, 22.503], [8.654, 6.589, 15.181], [5.702, 6.813, 22.494], [1.791, 8.49, 18.246], [2.2, 9.542, 22.301], [9.205, 4.292, 22.301], [2.205, 3.038, 23.887], [5.705, 1.564, 22.51], [0.454, 1.508, 18.912], [5.152, 2.276, 18.884], [9.203, 1.567, 22.505], [7.454, 0.45, 22.798], [0.378, 5.473, 20.596], [7.336, 8.136, 20.487], [9.267, 0.357, 18.788], [2.201, 8.283, 23.88], [3.962, 8.282, 20.032], [5.75, 3.991, 20.231], [0.451, 5.702, 22.779], [7.457, 4.325, 24.259], [9.196, 9.542, 22.304], [9.213, 4.033, 20.088], [0.318, 6.822, 18.829], [0.453, 7.131, 24.307], [8.816, 4.013, 15.449], [9.309, 1.759, 13.815], [1.8, 8.89, 15.367], [2.418, 2.831, 18.776], [4.543, 6.298, 15.342], [8.532, 8.059, 14.431], [10.094, 8.491, 13.931], [6.887, 3.425, 15.141], [10.309, 5.279, 15.587], [8.341, 1.343, 16.338], [0.547, 5.96, 14.268], [3.223, 6.6, 14.334], [6.455, 10.443, 18.305], [3.706, 1.806, 19.541], [1.593, 7.808, 13.823], [6.539, 2.97, 16.966], [4.125, 0.31, 20.604], [0.844, 0.998, 16.835], [9.065, 8.017, 18.66], [5.544, 4.922, 14.947], [4.19, 10.02, 16.604], [6.01, 9.235, 16.648], [2.418, 0.413, 18.871], [7.682, 7.863, 12.88], [9.961, 2.175, 15.681], [0.26, 6.312, 16.856]]}, "run_times": ["melt and quench of 2 cells with the learned potential PET-MAD, 64 runs (170 atoms): 2,926 to 6,431 s each on 4 vCPUs (AMD EPYC, Intel Xeon).", "r²SCAN relaxation, 128 runs (170 atoms): 110 to 1,240 s each on 16 vCPUs (AMD EPYC, Intel Xeon).", "HSE06 single point, 3 runs (170 atoms): 637 to 2,384 s each on 16 vCPUs (AMD EPYC, Intel Xeon)."]}